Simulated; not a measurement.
{"series": "On surfaces of Al₂O₃ that end in a halide, B(CH₃)₃ hands one CH₃ to a metal atom, and leaves with one of the surface's halogen atoms", "what_changes": "the face or the site", "about": "These values are gathered from the members' own records, and the series may have further members that aren't given here. A pair of members is compared in the methods that have both. The methods disagree on it if two put it in opposite orders, each by more than any stated margin, and it's otherwise too close to tell if one is within that margin. Signs are counted likewise. A percentage is null where the mean size is within the margin. Agreement between methods doesn't show that they're right.", "quantities": [{"quantity": "the barrier from the lowest earlier minimum on the surface to the saddle, in eV", "methods_and_checks": ["A model of a step in thermal atomic layer etching. Materials and reagents are varied systematically, so this pair needn't be a known or workable etch. A star marks what is bound to the surface. Each gas is the one written molecule, though some would condense or form dimers, as those of Al and Ga do strongly. Plane-wave PAW DFT on slabs in the DFT code, with no zero-point terms. A learned potential proposed the structures, r²SCAN+rVV10 converged them, and any other method is a single point on those. This sort missed our check against the temperatures at which chlorosilanes begin to exchange Cl for F on fluoride powders, which tests only an order. Over 14 cases, the path's highest point over the free reagent in r²SCAN+rVV10 put 16 of 22 like pairs (73%) in the measured order, where the mark was 75% and chance gives 50%. No other reagent or sort of surface was tested. Si(CH₃)₄, which doesn't react, lay above SiCl₄ on 5 of the 5 fluorides that have both values, where the mark was 5 of 6. No single step's measured barrier was found. RPBE has no dispersion term, so can put a state that dispersion binds, as it does a large adsorbed molecule, far too high. The methods' agreement is therefore also counted without it. A search with twice the effort and another seed led DFT to a highest saddle or a product over 0.1 eV lower in 8 of 28 repeated cases (by up to 1.19 eV), and to another sort of outcome in 3. On bare oxides alone, it found a lower one in 4 of 7. "], "members": [{"member": "amorphous Al₂O₃ with 7.2 F per nm²", "note": "F* + B(CH₃)₃ → CH₃* + BF(CH₃)₂. B goes to a terminal F of the same Al atom. In r²SCAN+rVV10 this path's own products lie 0.1 eV above the saddle. It's on the prepared surface, which can rebuild to a lower form. Its own record lists a doubt.", "r²SCAN+rVV10": 0.63, "HSE06-D3(BJ)": 0.66, "rev-vdW-DF2": 0.63, "RPBE": 0.62, "ωB97M-V": 0.68}, {"member": "fluorinated α-Al₂O₃(0001), with 10.2 F per nm²", "note": "F* + B(CH₃)₃ → CH₃* + BF(CH₃)₂. B goes to a terminal F of the same Al atom. In r²SCAN+rVV10 this path's own products lie 0.1 eV above the saddle. It's on the prepared surface, which can rebuild to a lower form. Its own record lists a doubt.", "r²SCAN+rVV10": 0.38, "HSE06-D3(BJ)": 0.35, "rev-vdW-DF2": 0.37, "RPBE": 0.44, "ωB97M-V": 0.39}, {"member": "fluorinated α-Al₂O₃(0001), with 15.3 F per nm²", "note": "F* + B(CH₃)₃ → CH₃* + BF(CH₃)₂. B goes to a bridging F of the same Al atom. The path also pulls the metal atom from its site. In r²SCAN+rVV10 this path's own products lie 0.1 eV above the saddle. Its path ends far above the lowest product."}], "agreement": {"margin": 0.03, "all methods but RPBE": {"on_each_member's_sign": {"agree": 2, "disagree": 0}, "on_each_pair's_order": {"agree": 1, "disagree": 0}}, "all methods": {"on_each_member's_sign": {"agree": 2, "disagree": 0}, "on_each_pair's_order": {"agree": 1, "disagree": 0}}, "HSE06-D3(BJ) against r²SCAN+rVV10": {"on_each_member's_sign": {"agree": 2, "disagree": 0}, "on_each_pair's_order": {"agree": 1, "disagree": 0}, "mean_difference": 0.0, "mean_absolute_difference_as_percent_of_the_mean_size": 5.9, "mean_absolute_difference_in_changes_between_members_as_percent_of_their_mean_size": 24.0}, "rev-vdW-DF2 against r²SCAN+rVV10": {"on_each_member's_sign": {"agree": 2, "disagree": 0}, "on_each_pair's_order": {"agree": 1, "disagree": 0}, "mean_difference": -0.005, "mean_absolute_difference_as_percent_of_the_mean_size": 1.0, "mean_absolute_difference_in_changes_between_members_as_percent_of_their_mean_size": 4.0}, "ωB97M-V against r²SCAN+rVV10": {"on_each_member's_sign": {"agree": 2, "disagree": 0}, "on_each_pair's_order": {"agree": 1, "disagree": 0}, "mean_difference": 0.03, "mean_absolute_difference_as_percent_of_the_mean_size": 5.9, "mean_absolute_difference_in_changes_between_members_as_percent_of_their_mean_size": 16.0}, "RPBE against r²SCAN+rVV10": {"on_each_member's_sign": {"agree": 2, "disagree": 0}, "on_each_pair's_order": {"agree": 1, "disagree": 0}, "mean_difference": 0.025, "mean_absolute_difference_as_percent_of_the_mean_size": 6.9, "mean_absolute_difference_in_changes_between_members_as_percent_of_their_mean_size": 28.0}}}, {"quantity": "the largest rise on the whole way from the reactants to the products, any desorption included, in eV", "methods_and_checks": ["A model of a step in thermal atomic layer etching. Materials and reagents are varied systematically, so this pair needn't be a known or workable etch. A star marks what is bound to the surface. Each gas is the one written molecule, though some would condense or form dimers, as those of Al and Ga do strongly. Plane-wave PAW DFT on slabs in the DFT code, with no zero-point terms. A learned potential proposed the structures, r²SCAN+rVV10 converged them, and any other method is a single point on those. This sort missed our check against the temperatures at which chlorosilanes begin to exchange Cl for F on fluoride powders, which tests only an order. Over 14 cases, the path's highest point over the free reagent in r²SCAN+rVV10 put 16 of 22 like pairs (73%) in the measured order, where the mark was 75% and chance gives 50%. No other reagent or sort of surface was tested. Si(CH₃)₄, which doesn't react, lay above SiCl₄ on 5 of the 5 fluorides that have both values, where the mark was 5 of 6. No single step's measured barrier was found. RPBE has no dispersion term, so can put a state that dispersion binds, as it does a large adsorbed molecule, far too high. The methods' agreement is therefore also counted without it. A search with twice the effort and another seed led DFT to a highest saddle or a product over 0.1 eV lower in 8 of 28 repeated cases (by up to 1.19 eV), and to another sort of outcome in 3. On bare oxides alone, it found a lower one in 4 of 7. "], "members": [{"member": "amorphous Al₂O₃ with 7.2 F per nm²", "note": "F* + B(CH₃)₃ → CH₃* + BF(CH₃)₂. B goes to a terminal F of the same Al atom. In r²SCAN+rVV10 this path's own products lie 0.1 eV above the saddle. It's on the prepared surface, which can rebuild to a lower form. In r²SCAN+rVV10 it is the leaving molecule's desorption (with any later settling of the surface), after the exchange, from the most strongly bound state that a separate search found, into which no path was calculated. Along the path alone it's 0.75 eV. Its own record lists a doubt.", "r²SCAN+rVV10": 0.9, "HSE06-D3(BJ)": 0.83, "rev-vdW-DF2": 0.73, "RPBE": 0.92, "ωB97M-V": 0.9}, {"member": "fluorinated α-Al₂O₃(0001), with 10.2 F per nm²", "note": "F* + B(CH₃)₃ → CH₃* + BF(CH₃)₂. B goes to a terminal F of the same Al atom. In r²SCAN+rVV10 this path's own products lie 0.1 eV above the saddle. It's on the prepared surface, which can rebuild to a lower form. In r²SCAN+rVV10 it is the leaving molecule's desorption (with any later settling of the surface), after the exchange, from the most strongly bound state that a separate search found, into which no path was calculated. Along the path alone it's 0.50 eV. Its own record lists a doubt.", "r²SCAN+rVV10": 0.93, "HSE06-D3(BJ)": 0.8, "rev-vdW-DF2": 0.72, "RPBE": 0.94, "ωB97M-V": 0.89}, {"member": "fluorinated α-Al₂O₃(0001), with 15.3 F per nm²", "note": "F* + B(CH₃)₃ → CH₃* + BF(CH₃)₂. B goes to a bridging F of the same Al atom. The path also pulls the metal atom from its site. In r²SCAN+rVV10 this path's own products lie 0.1 eV above the saddle. Its path ends far above the lowest product."}], "agreement": {"margin": 0.03, "all methods but RPBE": {"on_each_member's_sign": {"agree": 2, "disagree": 0}, "on_each_pair's_order": {"agree": 0, "disagree": 0, "too_close_to_tell": 1}}, "all methods": {"on_each_member's_sign": {"agree": 2, "disagree": 0}, "on_each_pair's_order": {"agree": 0, "disagree": 0, "too_close_to_tell": 1}}, "HSE06-D3(BJ) against r²SCAN+rVV10": {"on_each_member's_sign": {"agree": 2, "disagree": 0}, "on_each_pair's_order": {"agree": 0, "disagree": 0, "too_close_to_tell": 1}, "mean_difference": -0.1, "mean_absolute_difference_as_percent_of_the_mean_size": 10.9, "mean_absolute_difference_in_changes_between_members_as_percent_of_their_mean_size": 200.0}, "rev-vdW-DF2 against r²SCAN+rVV10": {"on_each_member's_sign": {"agree": 2, "disagree": 0}, "on_each_pair's_order": {"agree": 0, "disagree": 0, "too_close_to_tell": 1}, "mean_difference": -0.19, "mean_absolute_difference_as_percent_of_the_mean_size": 20.8, "mean_absolute_difference_in_changes_between_members_as_percent_of_their_mean_size": 133.3}, "ωB97M-V against r²SCAN+rVV10": {"on_each_member's_sign": {"agree": 2, "disagree": 0}, "on_each_pair's_order": {"agree": 0, "disagree": 0, "too_close_to_tell": 1}, "mean_difference": -0.02, "mean_absolute_difference_as_percent_of_the_mean_size": 2.2, "mean_absolute_difference_in_changes_between_members_as_percent_of_their_mean_size": 133.3}, "RPBE against r²SCAN+rVV10": {"on_each_member's_sign": {"agree": 2, "disagree": 0}, "on_each_pair's_order": {"agree": 0, "disagree": 0, "too_close_to_tell": 1}, "mean_difference": 0.015, "mean_absolute_difference_as_percent_of_the_mean_size": 1.6, "mean_absolute_difference_in_changes_between_members_as_percent_of_their_mean_size": 33.3}}}, {"quantity": "the saddle's energy from the gas, in eV", "methods_and_checks": ["A model of a step in thermal atomic layer etching. Materials and reagents are varied systematically, so this pair needn't be a known or workable etch. A star marks what is bound to the surface. Each gas is the one written molecule, though some would condense or form dimers, as those of Al and Ga do strongly. Plane-wave PAW DFT on slabs in the DFT code, with no zero-point terms. A learned potential proposed the structures, r²SCAN+rVV10 converged them, and any other method is a single point on those. This sort missed our check against the temperatures at which chlorosilanes begin to exchange Cl for F on fluoride powders, which tests only an order. Over 14 cases, the path's highest point over the free reagent in r²SCAN+rVV10 put 16 of 22 like pairs (73%) in the measured order, where the mark was 75% and chance gives 50%. No other reagent or sort of surface was tested. Si(CH₃)₄, which doesn't react, lay above SiCl₄ on 5 of the 5 fluorides that have both values, where the mark was 5 of 6. No single step's measured barrier was found. RPBE has no dispersion term, so can put a state that dispersion binds, as it does a large adsorbed molecule, far too high. The methods' agreement is therefore also counted without it. A search with twice the effort and another seed led DFT to a highest saddle or a product over 0.1 eV lower in 8 of 28 repeated cases (by up to 1.19 eV), and to another sort of outcome in 3. On bare oxides alone, it found a lower one in 4 of 7. "], "members": [{"member": "amorphous Al₂O₃ with 7.2 F per nm²", "note": "F* + B(CH₃)₃ → CH₃* + BF(CH₃)₂. B goes to a terminal F of the same Al atom. In r²SCAN+rVV10 this path's own products lie 0.1 eV above the saddle. It's on the prepared surface, which can rebuild to a lower form. Its own record lists a doubt.", "r²SCAN+rVV10": 0.15, "HSE06-D3(BJ)": 0.17, "rev-vdW-DF2": 0.26, "RPBE": 0.92, "ωB97M-V": 0.18}, {"member": "fluorinated α-Al₂O₃(0001), with 10.2 F per nm²", "note": "F* + B(CH₃)₃ → CH₃* + BF(CH₃)₂. B goes to a terminal F of the same Al atom. In r²SCAN+rVV10 this path's own products lie 0.1 eV above the saddle. It's on the prepared surface, which can rebuild to a lower form. Its own record lists a doubt.", "r²SCAN+rVV10": -0.02, "HSE06-D3(BJ)": 0.01, "rev-vdW-DF2": 0.13, "RPBE": 0.94, "ωB97M-V": -0.01}, {"member": "fluorinated α-Al₂O₃(0001), with 15.3 F per nm²", "note": "F* + B(CH₃)₃ → CH₃* + BF(CH₃)₂. B goes to a bridging F of the same Al atom. The path also pulls the metal atom from its site. In r²SCAN+rVV10 this path's own products lie 0.1 eV above the saddle. Its path ends far above the lowest product."}], "agreement": {"margin": 0.03, "all methods but RPBE": {"on_each_member's_sign": {"agree": 1, "disagree": 0, "too_close_to_tell": 1}, "on_each_pair's_order": {"agree": 1, "disagree": 0}}, "all methods": {"on_each_member's_sign": {"agree": 1, "disagree": 0, "too_close_to_tell": 1}, "on_each_pair's_order": {"agree": 0, "disagree": 0, "too_close_to_tell": 1}}, "HSE06-D3(BJ) against r²SCAN+rVV10": {"on_each_member's_sign": {"agree": 1, "disagree": 0, "too_close_to_tell": 1}, "on_each_pair's_order": {"agree": 1, "disagree": 0}, "mean_difference": 0.025, "mean_absolute_difference_as_percent_of_the_mean_size": 29.4, "mean_absolute_difference_in_changes_between_members_as_percent_of_their_mean_size": 5.9}, "rev-vdW-DF2 against r²SCAN+rVV10": {"on_each_member's_sign": {"agree": 1, "disagree": 0, "too_close_to_tell": 1}, "on_each_pair's_order": {"agree": 1, "disagree": 0}, "mean_difference": 0.13, "mean_absolute_difference_as_percent_of_the_mean_size": 152.9, "mean_absolute_difference_in_changes_between_members_as_percent_of_their_mean_size": 23.5}, "ωB97M-V against r²SCAN+rVV10": {"on_each_member's_sign": {"agree": 1, "disagree": 0, "too_close_to_tell": 1}, "on_each_pair's_order": {"agree": 1, "disagree": 0}, "mean_difference": 0.02, "mean_absolute_difference_as_percent_of_the_mean_size": 23.5, "mean_absolute_difference_in_changes_between_members_as_percent_of_their_mean_size": 11.8}, "RPBE against r²SCAN+rVV10": {"on_each_member's_sign": {"agree": 1, "disagree": 0, "too_close_to_tell": 1}, "on_each_pair's_order": {"agree": 0, "disagree": 0, "too_close_to_tell": 1}, "mean_difference": 0.865, "mean_absolute_difference_as_percent_of_the_mean_size": 1017.6, "mean_absolute_difference_in_changes_between_members_as_percent_of_their_mean_size": 111.8}}}, {"quantity": "the adsorption energy, in eV", "methods_and_checks": ["A model of a step in thermal atomic layer etching. Materials and reagents are varied systematically, so this pair needn't be a known or workable etch. A star marks what is bound to the surface. Each gas is the one written molecule, though some would condense or form dimers, as those of Al and Ga do strongly. Plane-wave PAW DFT on slabs in the DFT code, with no zero-point terms. A learned potential proposed the structures, r²SCAN+rVV10 converged them, and any other method is a single point on those. This sort missed our check against the temperatures at which chlorosilanes begin to exchange Cl for F on fluoride powders, which tests only an order. Over 14 cases, the path's highest point over the free reagent in r²SCAN+rVV10 put 16 of 22 like pairs (73%) in the measured order, where the mark was 75% and chance gives 50%. No other reagent or sort of surface was tested. Si(CH₃)₄, which doesn't react, lay above SiCl₄ on 5 of the 5 fluorides that have both values, where the mark was 5 of 6. No single step's measured barrier was found. RPBE has no dispersion term, so can put a state that dispersion binds, as it does a large adsorbed molecule, far too high. The methods' agreement is therefore also counted without it. A search with twice the effort and another seed led DFT to a highest saddle or a product over 0.1 eV lower in 8 of 28 repeated cases (by up to 1.19 eV), and to another sort of outcome in 3. On bare oxides alone, it found a lower one in 4 of 7. "], "members": [{"member": "amorphous Al₂O₃ with 7.2 F per nm²", "note": "F* + B(CH₃)₃ → CH₃* + BF(CH₃)₂. It's on the prepared surface, which can rebuild to a lower form. Its own record lists a doubt.", "r²SCAN+rVV10": -0.48, "HSE06-D3(BJ)": -0.49, "rev-vdW-DF2": -0.37, "RPBE": 0.29, "ωB97M-V": -0.5}, {"member": "fluorinated α-Al₂O₃(0001), with 10.2 F per nm²", "note": "F* + B(CH₃)₃ → CH₃* + BF(CH₃)₂. It's on the prepared surface, which can rebuild to a lower form. Its own record lists a doubt.", "r²SCAN+rVV10": -0.4, "HSE06-D3(BJ)": -0.34, "rev-vdW-DF2": -0.24, "RPBE": 0.5, "ωB97M-V": -0.41}, {"member": "fluorinated α-Al₂O₃(0001), with 15.3 F per nm²", "note": "F* + B(CH₃)₃ → CH₃* + BF(CH₃)₂. Its own record lists a doubt.", "r²SCAN+rVV10": -0.31, "HSE06-D3(BJ)": -0.36, "rev-vdW-DF2": -0.27, "RPBE": 0.22, "ωB97M-V": -0.33}], "agreement": {"margin": 0.03, "all methods but RPBE": {"on_each_member's_sign": {"agree": 3, "disagree": 0}, "on_each_pair's_order": {"agree": 2, "disagree": 0, "too_close_to_tell": 1}}, "all methods": {"on_each_member's_sign": {"agree": 0, "disagree": 3}, "on_each_pair's_order": {"agree": 1, "disagree": 2}}, "HSE06-D3(BJ) against r²SCAN+rVV10": {"on_each_member's_sign": {"agree": 3, "disagree": 0}, "on_each_pair's_order": {"agree": 2, "disagree": 0, "too_close_to_tell": 1}, "mean_difference": 0.0, "mean_absolute_difference_as_percent_of_the_mean_size": 10.1, "mean_absolute_difference_in_changes_between_members_as_percent_of_their_mean_size": 64.7}, "rev-vdW-DF2 against r²SCAN+rVV10": {"on_each_member's_sign": {"agree": 3, "disagree": 0}, "on_each_pair's_order": {"agree": 2, "disagree": 0, "too_close_to_tell": 1}, "mean_difference": 0.103, "mean_absolute_difference_as_percent_of_the_mean_size": 26.1, "mean_absolute_difference_in_changes_between_members_as_percent_of_their_mean_size": 70.6}, "ωB97M-V against r²SCAN+rVV10": {"on_each_member's_sign": {"agree": 3, "disagree": 0}, "on_each_pair's_order": {"agree": 3, "disagree": 0}, "mean_difference": -0.0167, "mean_absolute_difference_as_percent_of_the_mean_size": 4.2, "mean_absolute_difference_in_changes_between_members_as_percent_of_their_mean_size": 5.9}, "RPBE against r²SCAN+rVV10": {"on_each_member's_sign": {"agree": 0, "disagree": 3}, "on_each_pair's_order": {"agree": 1, "disagree": 2}, "mean_difference": 0.733, "mean_absolute_difference_as_percent_of_the_mean_size": 184.9, "mean_absolute_difference_in_changes_between_members_as_percent_of_their_mean_size": 217.6}}}, {"quantity": "the reaction energy, in eV", "methods_and_checks": ["A model of a step in thermal atomic layer etching. Materials and reagents are varied systematically, so this pair needn't be a known or workable etch. A star marks what is bound to the surface. Each gas is the one written molecule, though some would condense or form dimers, as those of Al and Ga do strongly. Plane-wave PAW DFT on slabs in the DFT code, with no zero-point terms. A learned potential proposed the structures, r²SCAN+rVV10 converged them, and any other method is a single point on those. This sort missed our check against the temperatures at which chlorosilanes begin to exchange Cl for F on fluoride powders, which tests only an order. Over 14 cases, the path's highest point over the free reagent in r²SCAN+rVV10 put 16 of 22 like pairs (73%) in the measured order, where the mark was 75% and chance gives 50%. No other reagent or sort of surface was tested. Si(CH₃)₄, which doesn't react, lay above SiCl₄ on 5 of the 5 fluorides that have both values, where the mark was 5 of 6. No single step's measured barrier was found. RPBE has no dispersion term, so can put a state that dispersion binds, as it does a large adsorbed molecule, far too high. The methods' agreement is therefore also counted without it. A search with twice the effort and another seed led DFT to a highest saddle or a product over 0.1 eV lower in 8 of 28 repeated cases (by up to 1.19 eV), and to another sort of outcome in 3. On bare oxides alone, it found a lower one in 4 of 7. "], "members": [{"member": "amorphous Al₂O₃ with 7.2 F per nm²", "note": "F* + B(CH₃)₃ → CH₃* + BF(CH₃)₂. It's on the prepared surface, which can rebuild to a lower form. The surface after is in the lowest form that was found with the ligand on that atom, and not the path's own. In that form the metal atom has moved by 2.9 Å, and the value includes that. Its own record lists a doubt.", "r²SCAN+rVV10": 0.18, "rev-vdW-DF2": -0.02, "RPBE": -0.2, "HSE06-D3(BJ)": 0.16, "ωB97M-V": 0.02}, {"member": "fluorinated α-Al₂O₃(0001), with 10.2 F per nm²", "note": "F* + B(CH₃)₃ → CH₃* + BF(CH₃)₂. It's on the prepared surface, which can rebuild to a lower form. Its own record lists a doubt.", "r²SCAN+rVV10": 0.1, "HSE06-D3(BJ)": 0.02, "rev-vdW-DF2": 0.04, "RPBE": 0.09, "ωB97M-V": 0.04}, {"member": "fluorinated α-Al₂O₃(0001), with 15.3 F per nm²", "note": "F* + B(CH₃)₃ → CH₃* + BF(CH₃)₂. The surface after is in the lowest form that was found with the ligand on that atom, and not the path's own. Its own record lists a doubt.", "r²SCAN+rVV10": 1.37, "rev-vdW-DF2": 1.29, "RPBE": 1.46, "HSE06-D3(BJ)": 1.25, "ωB97M-V": 1.3}], "agreement": {"margin": 0.03, "all methods but RPBE": {"on_each_member's_sign": {"agree": 1, "disagree": 0, "too_close_to_tell": 2}, "on_each_pair's_order": {"agree": 2, "disagree": 1}}, "all methods": {"on_each_member's_sign": {"agree": 1, "disagree": 1, "too_close_to_tell": 1}, "on_each_pair's_order": {"agree": 2, "disagree": 1}}, "rev-vdW-DF2 against r²SCAN+rVV10": {"on_each_member's_sign": {"agree": 2, "disagree": 0, "too_close_to_tell": 1}, "on_each_pair's_order": {"agree": 2, "disagree": 1}, "mean_difference": -0.113, "mean_absolute_difference_as_percent_of_the_mean_size": 20.6, "mean_absolute_difference_in_changes_between_members_as_percent_of_their_mean_size": 11.0}, "HSE06-D3(BJ) against r²SCAN+rVV10": {"on_each_member's_sign": {"agree": 2, "disagree": 0, "too_close_to_tell": 1}, "on_each_pair's_order": {"agree": 3, "disagree": 0}, "mean_difference": -0.0733, "mean_absolute_difference_as_percent_of_the_mean_size": 13.3, "mean_absolute_difference_in_changes_between_members_as_percent_of_their_mean_size": 7.9}, "ωB97M-V against r²SCAN+rVV10": {"on_each_member's_sign": {"agree": 2, "disagree": 0, "too_close_to_tell": 1}, "on_each_pair's_order": {"agree": 2, "disagree": 0, "too_close_to_tell": 1}, "mean_difference": -0.0967, "mean_absolute_difference_as_percent_of_the_mean_size": 17.6, "mean_absolute_difference_in_changes_between_members_as_percent_of_their_mean_size": 7.9}, "RPBE against r²SCAN+rVV10": {"on_each_member's_sign": {"agree": 2, "disagree": 1}, "on_each_pair's_order": {"agree": 2, "disagree": 1}, "mean_difference": -0.1, "mean_absolute_difference_as_percent_of_the_mean_size": 29.1, "mean_absolute_difference_in_changes_between_members_as_percent_of_their_mean_size": 37.0}}}]}